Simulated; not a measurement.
{"material": "amorphous SiO₂/largely crystalline HfO₂ with an oxide layer of 50% Ge and 50% Mo", "family": "dipole layers between amorphous silica and largely crystalline hafnia", "design": {"dopant": "Mo", "codopant": "Ge", "share": 50}, "added_cations_1e14_per_cm2": {"Ge": 3.63, "Mo": 3.63}, "method": "Learned potentials made this structure. NEP89 quenched the two films, and PET-MAD relaxed them, and then, with every mass set to 25 u, melted the middle of the stack at 5000 K, held it at 3200 K for 4.5 ps, cooled it to 1400 K in 9 ps and then to 100 K, and relaxed it. r²SCAN at 500 eV (PAW, Γ point, dipole correction) then relaxed it for up to 12 steps, towards 0.12 eV/Å. Atoms tagged 0 stayed where the potentials put them, and those tagged 2 moved as one body. The undoped stacks' and crystalline oxides' values were calculated beforehand in the DFT code, with the same PAW files. A threshold shift is the vacuum step of a blank, which is the same stack with a layer of HfO₂, less this stack's.", "check_against_measurements": "This method missed its check: for six elements, differences between mean shifts were 0.32 V off, where 0.25 was allowed and predicting no change gives 0.44. That supports a large change's direction, and not its size. The other quantities are unchecked. No measured shift was compared for Ge. No measured shift was compared for Mo.", "limits": "There is no silicon channel, gate metal or fixed charge, and the layer was put at the interface by hand. The potentials have no explicit long-range electrostatics. PET-MAD's energies favour large dipoles more than r²SCAN's do, so it probably exaggerates differences between layers. The slab's free faces can set its gap. The melt's height is fixed by an assumed volume for each oxide, which the added thickness mostly repeats.", "note": "This is one small glass. Its step scatters from glass to glass by 0.6 to 1.2 V, depending on the layer, so only the mean of many is a prediction. A state's shares are as the DFT code divides it among the atoms, and another division would give other shares.", "zero_of_the_shifts": "The blank only adds HfO₂ to HfO₂, which should shift nothing, yet its vacuum step lies 0.26 ± 0.05 V from that of the stack with no layer, for an unknown cause. So the zero of these shifts is unsure by about that much, and those from the blank were mostly more negative than the measured ones.", "threshold_shift_of_all_cells_V": {"mean": -0.362, "standard_error": 0.067, "cells": 127, "mean_from_the_stack_with_no_layer": -0.097}, "r2SCAN": {"vacuum_step_hafnia_less_silica_eV": -1.559, "slab_gap_eV": 2.574, "highest_filled_state_shares": {"O": 0.95, "Si": 0.0, "Hf": 0.05, "Ge": 0.0, "Mo": 0.0}, "lowest_empty_state_shares": {"O": 0.37, "Si": 0.0, "Hf": 0.05, "Ge": 0.01, "Mo": 0.56}, "threshold_shift_V": 0.811, "largest_force_left_eV_per_angstrom": 0.072, "dopants": {"Ge": {"effective_coordination_number": 3.96, "oxygen_bond_angstrom": 1.75, "share_of_its_oxygens_on_Si": 0.27, "share_of_its_oxygens_on_Hf": 0.4}, "Mo": {"effective_coordination_number": 3.77, "oxygen_bond_angstrom": 1.764, "share_of_its_oxygens_on_Si": 0.06, "share_of_its_oxygens_on_Hf": 0.38}}, "Si_O_Si_bridges": 45, "oxygens_on_one_Si": 6, "O_O_bonds": 0}, "structure_from_the_learned_potentials": {"cell_angstrom": [10.5, 10.5, 30.0], "elements": "O Si Si O Si Si O O O O O O O O Si Si O Si O O Si O Si O O O O O O O O O Si Si Si Si O Si O O O O O O O O O Si Si Si O O Si O Si Si Si O O Si O Si O O O O O O O O Si O O O O Hf O Hf Hf O O Hf O O Hf O O O O O O O O O Hf O O O O Hf Hf O Hf Hf Hf O O Hf O Hf O O Hf Hf Hf O Hf O Hf Hf O Hf O O O O O O O O O O O O Hf O O Hf O O Hf Hf O O Ge Mo Mo Ge O O O O O Mo Ge O Mo O O O O O O O O O O O O Ge O O", "tags": "0011110101001001111010101000011110000011100111111000010001011110000010012121122121112112222211121212122112222122222112121111111221211112222112121111111111111111111111111111", "positions_angstrom": [[3.792, 8.636, 7.694], [7.759, 6.128, 5.961], [9.535, 1.303, 9.504], [5.6, 9.547, 12.394], [10.334, 8.856, 8.894], [2.012, 9.306, 11.075], [2.529, 9.743, 5.765], [4.424, 5.02, 9.893], [0.84, 8.974, 7.568], [9.558, 7.435, 8.909], [9.82, 1.981, 8.096], [0.315, 0.647, 6.076], [0.815, 8.823, 10.148], [5.934, 2.507, 5.67], [5.158, 8.145, 8.435], [4.78, 0.022, 13.392], [9.964, 3.698, 14.618], [3.206, 0.946, 9.136], [4.225, 1.215, 12.47], [5.305, 6.587, 8.053], [0.747, 1.31, 12.068], [7.894, 6.068, 7.572], [5.344, 4.012, 10.782], [7.062, 10.428, 5.625], [5.826, 2.71, 9.985], [6.581, 5.103, 5.513], [7.075, 1.338, 7.822], [5.059, 8.904, 5.387], [7.426, 7.683, 5.552], [5.26, 8.371, 10.018], [2.461, 7.942, 11.877], [6.417, 0.204, 10.117], [8.275, 3.845, 10.814], [0.003, 4.905, 6.1], [1.467, 10.311, 6.849], [2.9, 5.617, 5.894], [6.392, 8.9, 7.692], [5.436, 4.038, 5.978], [4.298, 3.678, 11.983], [1.42, 5.411, 13.35], [8.384, 2.298, 10.193], [0.161, 3.307, 5.946], [8.515, 2.015, 5.774], [6.822, 4.487, 11.256], [1.423, 10.343, 12.196], [0.292, 1.442, 10.515], [3.031, 2.154, 10.216], [9.221, 2.921, 13.417], [6.074, 1.406, 9.094], [7.073, 1.446, 6.204], [10.377, 5.223, 7.698], [4.625, 1.343, 8.402], [3.629, 8.592, 6.058], [8.875, 4.938, 9.798], [6.535, 8.962, 6.053], [9.963, 1.967, 6.476], [4.356, 5.309, 8.318], [1.867, 2.432, 12.47], [9.2, 5.596, 5.378], [3.342, 2.379, 11.802], [3.09, 10.101, 10.111], [6.221, 9.325, 10.923], [9.37, 10.19, 9.144], [1.372, 5.433, 5.426], [4.016, 4.548, 5.307], [2.956, 5.472, 7.519], [5.168, 4.098, 7.593], [2.117, 0.875, 7.923], [9.986, 1.539, 13.032], [3.246, 7.139, 5.486], [9.157, 5.873, 8.551], [9.226, 3.875, 12.112], [4.297, 7.487, 24.693], [2.416, 2.668, 19.591], [0.799, 10.301, 24.648], [4.255, 2.151, 18.892], [4.275, 8.628, 16.588], [0.799, 3.681, 23.158], [4.299, 8.933, 23.171], [1.848, 5.767, 19.14], [6.051, 5.096, 22.677], [2.44, 4.504, 20.448], [8.248, 1.162, 20.444], [6.43, 5.967, 15.875], [4.298, 3.68, 23.161], [4.677, 0.999, 17.367], [0.867, 9.388, 21.108], [6.05, 10.346, 22.687], [0.798, 5.047, 24.633], [7.796, 10.3, 24.648], [7.801, 5.048, 24.634], [2.549, 5.095, 22.678], [1.392, 7.845, 14.535], [0.763, 5.498, 16.354], [2.159, 0.584, 20.742], [7.796, 2.243, 24.689], [7.7, 9.146, 21.055], [7.796, 7.488, 24.692], [5.784, 0.601, 14.578], [6.047, 6.343, 24.263], [6.27, 0.69, 20.742], [4.296, 2.241, 24.692], [0.799, 8.934, 23.174], [0.31, 6.441, 18.067], [9.534, 2.855, 20.11], [2.549, 2.566, 22.876], [9.549, 7.82, 22.882], [7.798, 8.934, 23.172], [9.547, 10.347, 22.692], [6.094, 4.688, 20.402], [6.047, 7.82, 22.88], [2.548, 10.347, 22.689], [9.548, 6.341, 24.264], [9.547, 1.099, 24.272], [2.548, 6.342, 24.263], [4.309, 3.884, 21.049], [9.242, 6.019, 20.76], [0.798, 2.243, 24.688], [9.555, 9.962, 20.46], [6.048, 1.095, 24.27], [4.895, 6.243, 20.054], [2.62, 8.947, 15.592], [7.609, 10.133, 16.917], [6.053, 2.527, 19.676], [9.686, 4.895, 19.23], [5.953, 9.936, 19.27], [6.766, 4.868, 18.421], [9.547, 2.568, 22.878], [4.302, 10.299, 24.645], [7.998, 3.899, 21.059], [4.299, 5.046, 24.634], [4.466, 8.884, 21.159], [0.636, 3.906, 21.111], [2.286, 3.54, 15.238], [5.908, 7.938, 20.271], [9.549, 5.095, 22.676], [6.046, 2.567, 22.877], [7.797, 3.682, 23.159], [2.549, 7.821, 22.881], [2.331, 10.346, 18.952], [5.644, 9.792, 17.304], [2.548, 1.098, 24.271], [5.216, 3.365, 14.927], [0.798, 7.487, 24.692], [6.505, 2.16, 14.904], [3.861, 4.179, 15.869], [8.734, 1.072, 17.032], [0.884, 4.675, 14.866], [9.917, 7.562, 19.742], [4.043, 3.885, 17.611], [8.596, 9.2, 13.883], [7.356, 6.44, 20.666], [9.753, 0.974, 15.72], [8.52, 7.961, 12.737], [1.09, 9.867, 17.834], [9.922, 10.234, 18.361], [7.118, 6.279, 17.384], [0.264, 1.281, 20.565], [6.36, 7.777, 18.146], [3.593, 9.759, 14.101], [7.664, 6.688, 13.43], [7.658, 2.581, 13.692], [1.669, 0.008, 16.324], [7.339, 2.216, 16.429], [1.235, 8.163, 17.416], [7.64, 8.581, 11.18], [10.211, 7.347, 12.286], [8.845, 6.586, 17.174], [9.389, 2.34, 18.171], [1.317, 7.14, 12.987], [3.752, 5.825, 15.575], [4.195, 1.043, 20.629]]}, "structure_after_r2SCAN": {"cell_angstrom": [10.5, 10.5, 30.0], "elements": "O Si Si O Si Si O O O O O O O O Si Si O Si O O Si O Si O O O O O O O O O Si Si Si Si O Si O O O O O O O O O Si Si Si O O Si O Si Si Si O O Si O Si O O O O O O O O Si O O O O Hf O Hf Hf O O Hf O O Hf O O O O O O O O O Hf O O O O Hf Hf O Hf Hf Hf O O Hf O Hf O O Hf Hf Hf O Hf O Hf Hf O Hf O O O O O O O O O O O O Hf O O Hf O O Hf Hf O O Ge Mo Mo Ge O O O O O Mo Ge O Mo O O O O O O O O O O O O Ge O O", "tags": "0011110101001001111010101000011110000011100111111000010001011110000010012121122121112112222211121212122112222122222112121111111221211112222112121111111111111111111111111111", "positions_angstrom": [[3.792, 8.636, 7.694], [7.759, 6.128, 5.961], [9.589, 1.315, 9.524], [5.646, 9.537, 12.406], [10.361, 8.844, 8.911], [2.043, 9.306, 11.077], [2.529, 9.743, 5.765], [4.469, 5.03, 9.896], [0.84, 8.974, 7.568], [9.564, 7.434, 8.915], [9.82, 1.981, 8.096], [0.315, 0.647, 6.076], [0.855, 8.775, 10.158], [5.934, 2.507, 5.67], [5.158, 8.145, 8.435], [4.884, 0.074, 13.392], [10.152, 3.754, 14.628], [3.21, 0.949, 9.134], [4.301, 1.207, 12.414], [5.305, 6.587, 8.053], [0.817, 1.329, 12.07], [7.894, 6.068, 7.572], [5.408, 4.025, 10.777], [7.062, 10.428, 5.625], [5.882, 2.747, 9.938], [6.581, 5.103, 5.513], [7.075, 1.338, 7.822], [5.059, 8.904, 5.387], [7.426, 7.683, 5.552], [5.299, 8.374, 10.02], [2.525, 7.975, 11.909], [6.421, 0.225, 10.129], [8.341, 3.847, 10.845], [0.003, 4.905, 6.1], [1.467, 10.311, 6.849], [2.9, 5.617, 5.894], [6.392, 8.9, 7.692], [5.436, 4.038, 5.978], [4.363, 3.677, 11.974], [1.594, 5.495, 13.445], [8.45, 2.296, 10.241], [0.161, 3.307, 5.946], [8.515, 2.015, 5.774], [6.882, 4.46, 11.3], [1.452, 10.345, 12.193], [0.361, 1.459, 10.516], [3.06, 2.161, 10.208], [9.374, 2.999, 13.434], [6.076, 1.412, 9.089], [7.073, 1.446, 6.204], [10.377, 5.223, 7.698], [4.625, 1.343, 8.402], [3.629, 8.592, 6.058], [8.878, 4.94, 9.795], [6.535, 8.962, 6.053], [9.963, 1.967, 6.476], [4.356, 5.309, 8.318], [1.949, 2.435, 12.479], [9.2, 5.596, 5.378], [3.41, 2.383, 11.785], [3.104, 10.1, 10.097], [6.259, 9.332, 10.927], [9.428, 10.198, 9.18], [1.372, 5.433, 5.426], [4.016, 4.548, 5.307], [2.956, 5.472, 7.519], [5.168, 4.098, 7.593], [2.117, 0.875, 7.923], [10.074, 1.581, 13.055], [3.246, 7.139, 5.486], [9.157, 5.873, 8.551], [9.345, 3.925, 12.107], [4.484, 7.654, 24.868], [2.616, 2.781, 19.743], [0.986, 10.468, 24.824], [4.466, 2.292, 18.999], [4.402, 8.73, 16.712], [0.986, 3.848, 23.334], [4.486, 9.1, 23.346], [2.068, 5.797, 19.217], [6.238, 5.263, 22.852], [2.616, 4.607, 20.603], [8.415, 1.296, 20.605], [6.64, 5.999, 16.019], [4.485, 3.847, 23.336], [4.892, 1.068, 17.536], [1.035, 9.53, 21.28], [6.238, 10.513, 22.862], [0.985, 5.213, 24.809], [7.983, 10.467, 24.823], [7.988, 5.214, 24.809], [2.736, 5.262, 22.853], [1.538, 7.947, 14.617], [0.9, 5.539, 16.439], [2.348, 0.695, 20.866], [7.983, 2.41, 24.864], [7.892, 9.294, 21.228], [7.983, 7.654, 24.867], [5.939, 0.701, 14.502], [6.235, 6.509, 24.439], [6.426, 0.785, 20.894], [4.484, 2.408, 24.867], [0.986, 9.101, 23.349], [0.509, 6.48, 18.186], [9.693, 2.958, 20.225], [2.736, 2.733, 23.051], [9.736, 7.987, 23.057], [7.986, 9.1, 23.348], [9.734, 10.513, 22.867], [6.286, 4.815, 20.583], [6.235, 7.986, 23.056], [2.735, 10.514, 22.864], [9.735, 6.508, 24.439], [9.734, 1.266, 24.448], [2.735, 6.509, 24.439], [4.495, 4.009, 21.224], [9.457, 6.062, 20.891], [0.986, 2.41, 24.863], [9.73, 10.124, 20.63], [6.235, 1.262, 24.446], [5.096, 6.364, 20.238], [2.763, 9.049, 15.693], [7.744, 10.193, 17.031], [6.24, 2.642, 19.828], [9.867, 4.941, 19.328], [6.161, 10.001, 19.43], [6.949, 4.965, 18.603], [9.734, 2.734, 23.053], [4.49, 10.466, 24.82], [8.206, 4.036, 21.223], [4.486, 5.213, 24.809], [4.681, 9.034, 21.33], [0.792, 4.084, 21.266], [2.462, 3.612, 15.319], [6.114, 8.05, 20.456], [9.736, 5.262, 22.851], [6.234, 2.734, 23.052], [7.984, 3.849, 23.334], [2.736, 7.988, 23.056], [2.455, 10.405, 19.103], [5.8, 9.828, 17.48], [2.735, 1.264, 24.446], [5.375, 3.437, 14.967], [0.986, 7.654, 24.868], [6.659, 2.229, 14.922], [4.045, 4.265, 15.927], [8.859, 1.14, 17.13], [1.06, 4.732, 14.944], [10.177, 7.568, 19.885], [4.244, 3.964, 17.67], [8.519, 9.13, 13.947], [7.578, 6.565, 20.841], [9.905, 1.024, 15.842], [8.544, 7.946, 12.744], [1.227, 9.916, 17.972], [10.07, 10.311, 18.518], [7.3, 6.351, 17.535], [0.454, 1.426, 20.682], [6.5, 7.831, 18.291], [3.712, 9.873, 14.196], [7.667, 6.634, 13.332], [7.815, 2.702, 13.745], [1.797, 0.084, 16.468], [7.482, 2.261, 16.455], [1.39, 8.219, 17.531], [7.703, 8.622, 11.179], [10.293, 7.392, 12.421], [9.021, 6.685, 17.34], [9.481, 2.395, 18.294], [1.422, 7.218, 13.083], [3.937, 5.911, 15.634], [4.381, 1.14, 20.713]]}, "run_times": ["melt and quench of 2 cells with the learned potential PET-MAD, 64 runs (172 atoms): 2,213 to 8,244 s each on 4 vCPUs (AMD EPYC, Intel Xeon).", "r²SCAN relaxation, 128 runs (172 atoms): 115 to 1,035 s each on 16 vCPUs (AMD EPYC, Intel Xeon).", "HSE06 single point, 4 runs (172 atoms): 483 to 725 s each on 16 vCPUs (AMD EPYC, Intel Xeon)."]}